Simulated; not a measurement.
{"formula": "Mg2ZnSe2S", "space_group": "Cmc2_1", "property": "point defect", "of": {"defect": "Se vacancy"}, "method": {"name": "r²SCAN supercell at one k-point, searched from several starting structures in PBEsol, corrected for its size, and set against HSE06's band edges", "program": "VASP 6.6.1, with our DFT code for the band edges and the permittivity, and pydefect 0.10.1 for the correction", "known_error": "Seven anion vacancies' levels were 0.6 eV from measured ones on average; formation energies were 0.5 eV off for Schottky and Frenkel pairs, nearly all in halides, and a like calculation of neutral oxygen vacancies was 0.8 eV off."}, "notes": ["Charges from +2 to −2 were calculated, in a supercell of 48 atoms whose images lie 9.6 Å apart. There, at one mean-value k-point, away from Γ, VASP relaxed 14 defect structures with PBEsol, and then, with r²SCAN, the best at each charge that the defect held. A relaxation stops, often at its first step in the second functional, once it is predicted to gain under 4 meV more in the first or 8 meV in the second, and that gain is counted. One that runs out of steps may have up to 50 meV left. The size correction (after Kumagai and Oba) uses a static permittivity of 7.2 to 7.8 by axis.", "The remaining notes are on the crystal's structure and ground state.", "The gap in r²SCAN is typically 20 to 30% too narrow, by our tests."], "caution": "Some of these results are doubtful; see the notes after them.", "values": {"host_band_gap_eV": 3.53, "stable_charges": [2, 0, -1], "transition_levels": [{"charges": "+2/0", "above_valence_band_eV": 1.99, "below_conduction_band_eV": 1.54}, {"charges": "0/-1", "above_valence_band_eV": 3.46, "below_conduction_band_eV": 0.08}], "formation_energy_with_fermi_level_at_valence_band_top_eV": {"+2": -1.32, "+1": 0.86, "0": 2.66, "-1": 6.12, "-2": 9.96}, "formation_energy_with_fermi_level_in_mid_gap_eV": 2.21, "growth_for_these_energies": {"favours_the_defect": "most", "chemical_potentials_from_elements_at_0_K_eV": {"Se": -1.7}, "in_equilibrium_with": ["the phases into which the crystal would decompose, in its place", "elemental Zn", "solid ZnSe from the Materials Project"]}, "opposite_growth": {"chemical_potentials_from_elements_at_0_K_eV": {"Se": -0.03}, "in_equilibrium_with": ["the phases into which the crystal would decompose, in its place", "solid MgSe from the Materials Project", "solid MgSe₂ from the Materials Project"], "adds_to_formation_energy_eV": 1.67}, "unpaired_electrons": {"+2": 0, "0": 0, "-1": 1}, "capture_of_a_carrier": {"charge_before": 0, "captures": "hole", "zero_phonon_line_eV": 1.8, "relaxation_energy_eV": 1.23, "mean_phonon_energy_meV": 21, "huang_rhys_factor": 59.6, "classical_barrier_to_nonradiative_capture_eV": 0.07, "emission_peak_if_radiative_eV": null, "emission_width_at_300_K_eV": null}}, "structure": {"cell": {"a": 12.335, "b": 7.063, "c": 6.575}, "sites": [["Mg", "8b", 0.1598, 0.1744, 0], ["Zn", "4a", 0, 0.3483, 0.4813], ["Se", "8b", 0.1596, 0.1752, 0.6086], ["S", "4a", 0, 0.3472, 0.1233]], "relaxed_in": "r²SCAN", "starting_structure": "a calculated one from the Alexandria database"}, "ground_state": {"method": "r²SCAN", "program": "our DFT code", "energy_above_hull_meV_per_atom": 30, "magnetic_order": "none"}, "notes_on_the_results": {"notes": ["Aligned by the mean electrostatic potential, HSE06's valence-band top lies 0.38 eV below r²SCAN's, and its conduction-band bottom 0.04 eV above r²SCAN's, whose gap is 3.12 eV with the supercell's settings. Unless it is said below, a deep level stays put while those edges move, so its depth changes by that edge's shift.", "The level (+2/0) takes more than one electron at once (negative U), and there the charge +1 lies 0.19 eV higher.", "At a charge of +2, one Mg atom nearby moves 1.0 Å away from the site, and then has 1 S at 2.41 Å and 3 Se at 2.51 to 2.86 Å, while 2 other Mg atoms move 0.6 to 0.7 Å away from the site. At a charge of 0, its nearest Zn (at first 2.46 Å away) moves about 0.65 Å inwards, and its 3 nearest Mg (at first 2.57 Å away) move by 0.1 to 0.4 Å inwards. At a charge of −1, with one unpaired electron and 41% of the atoms' spin on one Zn and one Mg, its nearest Zn (at first 2.46 Å away) moves about 0.75 Å inwards, and its 3 nearest Mg (at first 2.57 Å away) move about 0.35 Å inwards.", "At a charge of −2 it or the atoms near it can rearrange, but the best such structure that was found misses being stable by 0.31 eV where it comes nearest: one Zn atom nearby moves 1.3 Å, and then has 1 S at 2.52 Å, 1 Mg at 2.61 Å and 1 Se at 2.63 Å.", "These energies put the crystal 30 meV per atom above its competing phases of other formulas, so it is taken as level with them, which narrows the chemical potentials' range or fixes them.", "At a charge of 0 the defect can capture a hole from the valence-band top, which frees 1.80 eV. The atoms then move, by 10.4 amu^½ Å in mass-weighted distance, and give 1.23 eV to phonons, so the emission peaks at 0.57 eV. Of that relaxation, 0.16 eV is the correction for the cell's size, mostly for the ions' polarisation beyond it. The motion and its forces are only those within the cell. By the forces that set off that motion, the phonons' mean energy is 21 meV, and so the Huang–Rhys factor is 60. That makes the band 0.37 eV wide at half its height in the cold, and 0.61 eV at 300 K. The two states' parabolas cross 0.07 eV up, which is the classical barrier to capture without light. Any error in HSE06's gap passes into these energies. This capture is at the level (+1/0), 1.80 eV above the valence-band top and 1.74 eV below the conduction-band bottom. That isn't among the levels above, since the state at a charge of +1 misses being stable by 0.19 eV where it comes nearest. In that state, with one unpaired electron and 53% of the atoms' spin on two Mg, one Zn and two Se, its nearest Zn (at first 2.46 Å away) moves about 0.2 Å outwards, and its 3 nearest Mg (at first 2.57 Å away) move by up to 0.9 Å outwards and 0.1 Å inwards. Stiff modes rule the phonons' mean energy, so the Huang–Rhys factor is a lower bound. By these energies so much of what the capture frees goes to phonons that it would hardly give light, so its peak and width are only for information. In our tests in GaN, this method's emission peaks were 0.15 to 0.9 eV too low.", "With the Fermi level less than 0.66 eV above the valence-band top its energy is below zero, so it would form until it had pushed the Fermi level back.", "The level (0/−1) lies so near the conduction-band bottom that the charge −1 may not be stable. Only the nearest neighbours are listed, so longer bonds may be left out. HSE06 often makes so wide a gap too narrow, by a few tenths of an eV or, in the widest, by over 2 eV, so levels may lie further from one edge or both than is given, and one just inside the true gap may be missed. The edges' error also passes into the formation energies of charged states, and of those with a shallow or localised carrier."]}, "run_times": {"this_property": ["Our DFT code, r²SCAN single point (12 atoms, 36 k-points): 10 s on 4 vCPUs (AMD EPYC).", "Our DFT code, HSE06 single point (12 atoms, 3×3×3 k-mesh): 38 s on 16 vCPUs (AMD EPYC).", "Our DFT code, r²SCAN single point with band energies (12 atoms, 64 k-points, bands at 4 k-points): 14 s on 4 vCPUs (AMD EPYC).", "Our DFT code, r²SCAN DFPT Γ-point phonons, permittivity and Born charges with their ground state (12 atoms, 36 k-points, further k-points of its own for the field's response): 40 s on 16 vCPUs (AMD EPYC).", "pydefect, finite-size charge corrections, 16 runs: 1 to 3 s each on 4 vCPUs, summing to 32 s.", "Its runs, timed or not, include those on the perfect crystal, and any on an element, but not those behind its hull of competing phases."]}}